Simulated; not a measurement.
{"subject": "A step of wet etching: the Si–H bond of Si(OSiH₃)(SiH₃)(OH)–H, attacked in water by HF₂⁻, with 3 further water molecules", "context": "The cluster is a free molecule that stands for one site of silicon with oxygen, with no lattice to hold it. The etchant is met in buffered and dilute HF. Clusters and etchants are crossed systematically, so this needn't be a workable etch, and one step's rate isn't a film's etch rate.", "cluster_smiles": "O[Si:1]([SiH3])(O[SiH3])[H:2]", "etchant_smiles": "[F-:3].F", "numbered_atoms": "1 is the centre, 2 leaves it, and 3 or an atom like it attacks. Protons on N, O, S and halogens are free to move, so the names are of the starting forms.", "total_charge": -1, "method": {"search": "A learned potential (OrbMol-v2), with a correction for the solvent that we fitted to DFT, searched at random for the complexes, intermediates and saddles, with protons passing directly or by way of the other molecules. It kept only paths on which the named etchant breaks the named bond, though a water may bind the centre too, and which leave the cluster's other bonds whole. So an attack by another of the molecules, on another bond or on a capping group may be faster. Most of that search ran on a quicker network that we taught to copy the potential, which then refined the lowest. All structures are closed shells, so no path by way of radicals, or of the solid's own electrons and holes, was searched.", "structures_and_vibrations": "B3LYP-D4 in PySCF, in a C-PCM continuum of water with SMD's radii (but at least 2 Å for metals), then converged the lowest candidates, followed each saddle downhill to both its ends by relaxations in short steps, and gave the vibrations, by differences of its forces. Its basis is def2-SVP on H to F, and def2-TZVP on heavier atoms without the main groups' f functions, with diffuse functions on N, chalcogens and halogens. Every structure, vibration and energy here is from DFT or beyond. ", "energies": "Final energies are single points by PySCF, in the def2-TZVPD basis with density fitting, in SMD's continuum of water at 25 °C, with SMD18's radii for Br and I and at least 2 Å for each metal. Elements past Kr have def2's scalar-relativistic core potentials, and there is no other relativity, no spin–orbit coupling and no counterpoise correction. The second continuum is C-PCM, with 1.2 times the van der Waals radii (1.32 Å for H, and at least 2.4 Å for metals) and no surface tensions. The values in a vacuum are on the same structures. There most ions with two or more negative charges don't bind their last electrons, which only the basis holds in. CCSD(T) is a composite estimate of its basis limit in a vacuum, with ωB97M-V's solvation energy added: Hartree–Fock in quadruple zeta, MP2's correlation extrapolated from triple and quadruple zeta (both by PySCF), and Psi4's DLPNO-CCSD(T) less its local MP2 in triple zeta, with its normal cut-offs, but for a tight one on pairs and looser ones on triples. The bases are jun-cc-pV(n+d)Z for H, B to F and Al to Cl, cc-pwCVnZ for the d block, and aug-cc-pwCVnZ less its highest diffuse shell for the heavier p block, with core potentials from Cu on. The d block's outer cores and the heavier p block's d shells are correlated, and other cores are frozen. On 14 small reactions of ours, the local approximation was 0.014 eV (0.6% of their mean size) from canonical CCSD(T) on average, and at most 0.04 eV (3%), and bound every complex a little too weakly.", "charges_and_bond_orders": "Charges, Wiberg's bond orders (both in intrinsic atomic orbitals) and frontier levels are ωB97M-V's in SMD. Atoms are numbered by their lines in that point's own structure, and angles are in degrees.", "free_energies": "A free energy adds to each method's energy the zero-point and thermal terms of a rigid rotor and harmonic oscillator, with Grimme's free-rotor entropy for soft modes, at 1 mol/L. Each state is the lowest arrangement that was found for it, with no symmetry number or entropy of conformers, so values are for one bond. Changes of conformer and of hydrogen bonds, the moves of protons away from an intermediate's centre or within the reactants' and products' complexes, and a metal's uptake of water are all taken to be fast.", "barriers_and_rates": "The barrier is the largest rise in free energy along the path, from the separate reactants, their complex, or any intermediate that is reached before that rise's top. B3LYP-D4, with estimated thermal terms, judges which minima off the path are so reached. But where such a minimum seemed deep enough to raise the barrier, and its way in lay within about 30 kJ/mol of that top, ωB97M-V at 25 °C settles it for all methods. Every method's barrier is along the path that is lowest by ωB97M-V, which needn't be its own lowest. Rates are Eyring's, with no tunnelling or recrossing. The continuum is that of pure water at 25 °C at every temperature, which is a rough stand-in for a hot or concentrated bath, and its own entropy is counted in the energy. Bringing molecules together costs a gas's entropy here, so a barrier from the separate reactants probably grows too fast with temperature, by roughly 15 kJ/mol in 100 K, and these rates give no reliable activation energy."}, "known_errors": "These calculations missed their check against measurements, in every method. On 31 measured rates of molecules in water, ωB97M-V's barriers are 13 kJ/mol (17%) off on average, which is over a hundredfold in rate. It orders 49 of 53 clearly different pairs of molecules' rates rightly, but its differences are about as far off as the measured ones are large. Against 19 etch rates of Si, Ge and their compounds, each taken as one site's barrier, it's 27 kJ/mol (30%) off, and orders only 16 of 21 clear pairs rightly, so it doesn't predict selectivities. Its 22 activation energies are 30 kJ/mol (51%) too low on average. No molecule tested an oxidation, fluoride's attack on Si, or any bond of Si or Ge but Si–O, and nothing tested HfO₂, ZrO₂, a low-k film or any III–V compound but AlN. For Si–Si and Si–H bonds, ωB97M-V's barriers are 4 kJ/mol (5%) off on average against five etch rates of silicon, in baths with no oxidant. In our own tests, three new searches in place of the one, with an earlier and less thorough way of following them up, moved 102 barriers by 4 kJ/mol (6%) on average, 13 of them by over 10, and by at most 26. Converging and vibrating the structures again in a triple-zeta basis on every atom moved 21 smaller cases' barriers by 1.2 kJ/mol (1.4%) on average, and by at most 4. The forces leave out the grid's response. Adding it, on a finer grid, moved 34 structures' free energies by 0.3 kJ/mol on average (0.4% of a typical barrier), and by at most 3.", "separate_reactants": {"about": "The zero of every level is the cluster alone at 1 mol/L, and the etchant together with its waters at 1 mol/L, each in the continuum. The etchant's waters are arranged as in a further search, for forms with fewer hydrogen bonds, whose softer vibrations lower the free energy. ", "cluster": {"centre": "Si2", "centre's_charge": 1.25, "centre's_neighbours": [{"atoms": "Si2–H7", "group": "H, which leaves", "length_ang": 1.478, "bond_order": 0.89, "charge": -0.18}, {"atoms": "Si2–O1", "group": "OH", "length_ang": 1.656, "bond_order": 0.76, "charge": -0.91, "hydrogen_bonds_accepted": 0, "angle_from_the_leaving_atom": 104}, {"atoms": "Si2–Si3", "group": "SiH₃", "length_ang": 2.353, "bond_order": 0.93, "charge": 0.3, "angle_from_the_leaving_atom": 114}, {"atoms": "Si2–O4", "group": "O(Si)", "length_ang": 1.643, "bond_order": 0.72, "charge": -1.02, "hydrogen_bonds_accepted": 0, "angle_from_the_leaving_atom": 107}], "highest_filled_eV": -9.76, "lowest_empty_eV": 0.851}, "etchant_with_its_waters": {"molecules": "HF₂⁻ + 3 H₂O", "highest_filled_eV": -11.33, "imaginary_modes_counted_as_real_per_cm": ["52i"]}}, "mechanism": "associative: the centre takes a new group, and the bond breaks afterwards", "lowest_path_found": [{"point": "the reactants' complex", "molecules": "Si₃H₈O₂ + HF₂⁻ + 3 H₂O", "free_energy_at_25_C_kJ_per_mol": {"ωB97M-V": 28.5, "PBE0-D3(BJ)": 23.8, "r²SCAN-D4": 19.3, "LC-ωPBE-D3(BJ)": 31.2, "CCSD(T)": 33.3, "ωB97M-V in C-PCM": 27.9}, "energy_without_thermal_terms_by_ωB97M-V_kJ_per_mol": -39.2, "centre": "Si2", "centre's_charge": 1.23, "centre's_neighbours": [{"atoms": "Si2–H6", "group": "H, which leaves", "length_ang": 1.479, "bond_order": 0.89, "charge": -0.17}, {"atoms": "Si2–O1", "group": "OH", "length_ang": 1.651, "bond_order": 0.76, "charge": -0.89, "hydrogen_bonds_accepted": 2, "angle_from_the_leaving_atom": 106}, {"atoms": "Si2–Si3", "group": "SiH₃", "length_ang": 2.35, "bond_order": 0.93, "charge": 0.32, "angle_from_the_leaving_atom": 114}, {"atoms": "Si2–O4", "group": "O(Si)", "length_ang": 1.648, "bond_order": 0.72, "charge": -1.02, "hydrogen_bonds_accepted": 0, "angle_from_the_leaving_atom": 107}]}, {"point": "saddle 1", "what": "Between the two ends of its descents, Si2–F8 forms.", "unstable_mode_per_cm": "58i", "that_mode_mostly_changes": ["Si2–F8"], "free_energy_at_25_C_kJ_per_mol": {"ωB97M-V": 50.7, "PBE0-D3(BJ)": 55.2, "r²SCAN-D4": 45.1, "LC-ωPBE-D3(BJ)": 60.3, "CCSD(T)": 60.7, "ωB97M-V in C-PCM": 44.8}, "energy_without_thermal_terms_by_ωB97M-V_kJ_per_mol": -26.4, "centre": "Si2", "centre's_charge": 1.24, "centre's_neighbours": [{"atoms": "Si2–H6", "group": "H, which leaves", "length_ang": 1.478, "bond_order": 0.86, "charge": -0.21}, {"atoms": "Si2–O1", "group": "OH", "length_ang": 1.662, "bond_order": 0.74, "charge": -0.92, "hydrogen_bonds_accepted": 0, "angle_from_the_leaving_atom": 115}, {"atoms": "Si2–Si3", "group": "SiH₃", "length_ang": 2.34, "bond_order": 0.92, "charge": 0.31, "angle_from_the_leaving_atom": 118}, {"atoms": "Si2–O4", "group": "O(Si)", "length_ang": 1.696, "bond_order": 0.63, "charge": -1.04, "hydrogen_bonds_accepted": 0, "angle_from_the_leaving_atom": 100}, {"atoms": "Si2–F8", "group": "F", "length_ang": 2.292, "bond_order": 0.17, "charge": -0.66, "hydrogen_bonds_accepted": 2, "angle_from_the_leaving_atom": 78}]}, {"point": "intermediate 1", "what": "an adduct", "molecules": "Si₃H₈O₂F⁻ + HF + 3 H₂O", "free_energy_at_25_C_kJ_per_mol": {"ωB97M-V": 35.2, "PBE0-D3(BJ)": 36.7, "r²SCAN-D4": 28.6, "LC-ωPBE-D3(BJ)": 42.7, "CCSD(T)": 43.5, "ωB97M-V in C-PCM": 34.4}, "energy_without_thermal_terms_by_ωB97M-V_kJ_per_mol": -48.9, "centre": "Si2", "centre's_charge": 1.27, "centre's_neighbours": [{"atoms": "Si2–H6", "group": "H, which leaves", "length_ang": 1.49, "bond_order": 0.84, "charge": -0.22}, {"atoms": "Si2–O1", "group": "OH", "length_ang": 1.705, "bond_order": 0.67, "charge": -0.87, "hydrogen_bonds_accepted": 1, "angle_from_the_leaving_atom": 117}, {"atoms": "Si2–Si3", "group": "SiH₃", "length_ang": 2.354, "bond_order": 0.91, "charge": 0.28, "angle_from_the_leaving_atom": 121}, {"atoms": "Si2–O4", "group": "O(Si)", "length_ang": 1.808, "bond_order": 0.49, "charge": -1.03, "hydrogen_bonds_accepted": 1, "angle_from_the_leaving_atom": 93}, {"atoms": "Si2–F7", "group": "F", "length_ang": 1.788, "bond_order": 0.41, "charge": -0.64, "hydrogen_bonds_accepted": 1, "angle_from_the_leaving_atom": 89}]}, {"point": "saddle 2", "what": "Between the two ends of its descents, Si2–H6 breaks and H25 moves from F8 to H6.", "unstable_mode_per_cm": "386i", "that_mode_mostly_changes": ["Si2–H6", "H6–H25"], "free_energy_at_25_C_kJ_per_mol": {"ωB97M-V": 52.7, "PBE0-D3(BJ)": 48.1, "r²SCAN-D4": 34.4, "LC-ωPBE-D3(BJ)": 62.8, "CCSD(T)": 62.8, "ωB97M-V in C-PCM": 49.1}, "energy_without_thermal_terms_by_ωB97M-V_kJ_per_mol": -18.5, "centre": "Si2", "centre's_charge": 1.43, "centre's_neighbours": [{"atoms": "Si2–H6", "group": "H, which leaves", "length_ang": 1.765, "bond_order": 0.4, "charge": -0.34}, {"atoms": "Si2–O1", "group": "OH", "length_ang": 1.669, "bond_order": 0.72, "charge": -0.9, "hydrogen_bonds_accepted": 1, "angle_from_the_leaving_atom": 90}, {"atoms": "Si2–Si3", "group": "SiH₃", "length_ang": 2.335, "bond_order": 0.9, "charge": 0.31, "angle_from_the_leaving_atom": 79}, {"atoms": "Si2–O4", "group": "O(Si)", "length_ang": 1.671, "bond_order": 0.67, "charge": -1.02, "hydrogen_bonds_accepted": 0, "angle_from_the_leaving_atom": 87}, {"atoms": "Si2–F7", "group": "F", "length_ang": 1.694, "bond_order": 0.49, "charge": -0.65, "hydrogen_bonds_accepted": 0, "angle_from_the_leaving_atom": 177}], "other_changing_bonds": [{"atoms": "H6–H25", "length_ang": 1.13, "bond_order": 0.28}, {"atoms": "F8–H25", "length_ang": 1.049, "bond_order": 0.51}]}, {"point": "the products' complex", "molecules": "Si₃H₇O₂F + F⁻ + H₂ + 3 H₂O", "free_energy_at_25_C_kJ_per_mol": {"ωB97M-V": -75.1, "PBE0-D3(BJ)": -66.4, "r²SCAN-D4": -82.6, "LC-ωPBE-D3(BJ)": -66.5, "CCSD(T)": -72.2, "ωB97M-V in C-PCM": -76.1}, "energy_without_thermal_terms_by_ωB97M-V_kJ_per_mol": -119.4, "centre": "Si2", "centre's_charge": 1.56, "centre's_neighbours": [{"atoms": "Si2–H6", "group": "H₂, which leaves", "length_ang": 3.719, "bond_order": 0, "charge": 0.0}, {"atoms": "Si2–O1", "group": "OH", "length_ang": 1.618, "bond_order": 0.83, "charge": -0.93, "hydrogen_bonds_accepted": 1}, {"atoms": "Si2–Si3", "group": "SiH₃", "length_ang": 2.334, "bond_order": 0.92, "charge": 0.34}, {"atoms": "Si2–O4", "group": "O(Si)", "length_ang": 1.624, "bond_order": 0.74, "charge": -1.01, "hydrogen_bonds_accepted": 0}, {"atoms": "Si2–F7", "group": "F", "length_ang": 1.633, "bond_order": 0.6, "charge": -0.59, "hydrogen_bonds_accepted": 0}], "imaginary_modes_counted_as_real_per_cm": ["24i", "22i"]}], "barrier": {"at_25_C_kJ_per_mol": {"ωB97M-V": 52.7, "PBE0-D3(BJ)": 55.2, "r²SCAN-D4": 45.1, "LC-ωPBE-D3(BJ)": 62.8, "CCSD(T)": 62.8, "ωB97M-V in C-PCM": 49.1}, "range_over_the_methods_kJ_per_mol": 17.7, "that_range_as_percent_of_ωB97M-V's_barrier": 34, "by_ωB97M-V_it_runs": "from the separate reactants to saddle 2", "its_parts_by_ωB97M-V_kJ_per_mol": {"energy_in_a_vacuum": -77.2, "the_continuum": 58.7, "zero_point_energy": 5.8, "thermal_enthalpy": -6.9, "minus_T_times_entropy": 72.2}, "the_same_rise_by_the_structures'_B3LYP-D4_kJ_per_mol": 73.5}, "rates": [{"celsius": 25, "barrier_by_ωB97M-V_kJ_per_mol": 52.7, "log10_of_the_rate_per_second_with_1_mol_per_L_of_etchant": {"ωB97M-V": 3.6, "PBE0-D3(BJ)": 3.1, "r²SCAN-D4": 4.9, "LC-ωPBE-D3(BJ)": 1.8, "CCSD(T)": 1.8, "ωB97M-V in C-PCM": 4.2}, "log10_of_the_dilute_rate_constant_from_the_separate_reactants_by_ωB97M-V_L_per_mol_s": 3.6}, {"celsius": 80, "barrier_by_ωB97M-V_kJ_per_mol": 65.0, "log10_of_the_rate_per_second_with_1_mol_per_L_of_etchant": {"ωB97M-V": 3.2, "PBE0-D3(BJ)": 2.9, "r²SCAN-D4": 4.4, "LC-ωPBE-D3(BJ)": 1.8, "CCSD(T)": 1.8, "ωB97M-V in C-PCM": 3.8}}], "net_reaction": {"about": "That bond's reaction with the neutral reagent, between separate molecules in the continuum with no explicit water, each at 1 mol/L but for water, which is pure. Against eight measured equilibria, ωB97M-V's net reactions are 28 kJ/mol (109%) too favourable for the four in which HF replaces a borate's OH, and 6 (47%) off on average for the rest. Against the NBS tables (Wagman et al., J. Phys. Chem. Ref. Data 11, Suppl. 2, 1982), ωB97M-V in SMD hydrates a lone HF 14 kJ/mol (43%) too weakly, and a water 4 kJ/mol (16%) too strongly, which by itself makes the side with HF too high.", "smiles": "F + O[SiH]([SiH3])O[SiH3] >> O[Si](F)([SiH3])O[SiH3] + [H][H]", "free_energy_at_25_C_kJ_per_mol": {"ωB97M-V": -127.2, "PBE0-D3(BJ)": -116.9, "r²SCAN-D4": -134.1, "LC-ωPBE-D3(BJ)": -120.7, "CCSD(T)": -125.9, "ωB97M-V in C-PCM": -132.3}, "energy_without_thermal_terms_by_ωB97M-V_kJ_per_mol": -122.3}, "starts_in_the_search": 8973, "series": ["Si(SiH₃)(OH)R–H, in which what changes is the group R on the centre", "Si(OSiH₃)(SiH₃)(OH)–H with each etchant"], "structures_ang": {"the separate cluster": ["O -1.213 -0.169 -2.061", "Si 0.010 -0.649 -1.052", "Si -0.849 -1.647 0.899", "O 0.959 0.625 -0.632", "Si 1.264 1.883 0.386", "H -1.956 0.335 -1.693", "H 0.828 -1.554 -1.887", "H -1.585 -2.894 0.562", "H -1.786 -0.712 1.577", "H 0.251 -1.982 1.843", "H 0.711 3.131 -0.191", "H 2.731 2.011 0.545", "H 0.635 1.622 1.704"], "the reactants' complex": ["O 0.062 -0.545 -0.648", "Si 0.730 0.465 -1.770", "Si 3.066 0.543 -1.530", "O 0.137 1.990 -1.576", "Si -0.351 3.109 -0.468", "H 0.270 -0.022 -3.089", "F -0.882 -1.876 3.179", "F -2.514 -2.477 1.693", "O -2.667 -0.157 0.218", "O 0.871 -0.372 1.845", "O -0.996 -3.182 -0.502", "H 0.386 -0.485 0.305", "H 3.665 -0.813 -1.653", "H 3.671 1.425 -2.564", "H 3.405 1.091 -0.189", "H 0.416 4.358 -0.685", "H -0.106 2.603 0.905", "H -1.797 3.377 -0.651", "H -1.680 -2.176 2.474", "H -1.773 -0.217 -0.170", "H -2.722 -0.967 0.769", "H 0.232 -0.899 2.385", "H 0.740 0.548 2.121", "H -1.572 -3.013 0.274", "H -0.590 -2.308 -0.674"], "saddle 1": ["O 0.252 0.800 0.870", "Si -0.894 -0.399 0.971", "Si -0.298 -2.532 0.218", "O -0.930 -0.595 2.655", "Si 0.138 -0.705 3.889", "H -2.284 0.048 0.742", "F 3.234 -0.918 -1.702", "F -0.990 -0.292 -1.316", "O -1.980 2.021 -1.962", "O 1.237 0.203 -2.490", "O 0.595 2.599 -1.291", "H 0.365 1.322 0.048", "H 0.088 -3.449 1.334", "H 0.848 -2.515 -0.730", "H -1.447 -3.184 -0.473", "H -0.522 -1.389 5.029", "H 0.583 0.641 4.335", "H 1.340 -1.485 3.490", "H -1.685 1.090 -1.758", "H -2.184 2.025 -2.909", "H 0.836 3.512 -1.077", "H 2.384 -0.456 -2.011", "H 1.276 1.146 -2.219", "H -0.348 2.615 -1.591", "H 0.387 -0.103 -2.050"], "intermediate 1": ["O 0.542 1.271 -1.018", "Si -0.876 0.332 -0.907", "Si -1.416 -0.893 1.030", "O 0.010 -1.121 -1.517", "Si -0.341 -2.171 -2.718", "H -1.800 0.353 -2.076", "F -1.695 1.790 -0.276", "F 2.462 0.089 2.157", "O 2.400 -1.594 -0.131", "O -1.027 2.808 2.143", "O 1.484 2.118 1.351", "H 1.272 0.769 -1.412", "H -2.186 -0.165 2.080", "H -0.199 -1.441 1.691", "H -2.242 -2.076 0.643", "H 0.733 -3.195 -2.784", "H -0.428 -1.488 -4.038", "H -1.637 -2.865 -2.483", "H 1.181 1.876 0.434", "H 2.375 -1.022 0.659", "H 1.545 -1.438 -0.590", "H -1.442 2.258 2.824", "H -1.375 2.460 1.290", "H 0.640 2.369 1.808", "H 2.019 0.977 1.842"], "saddle 2": ["O 1.277 -0.384 -0.825", "Si 0.158 0.760 -1.300", "Si 0.704 3.010 -1.606", "O -1.444 0.311 -1.145", "Si -2.479 0.322 0.136", "H 0.066 1.346 0.363", "F 0.251 0.285 -2.923", "F 0.517 1.494 2.489", "O -0.095 -2.933 1.654", "O 1.800 -0.910 1.808", "O 0.266 -2.938 -1.081", "H 1.482 -0.465 0.140", "H 0.972 3.490 -2.994", "H 1.911 3.317 -0.788", "H -0.410 3.836 -1.058", "H -3.756 -0.264 -0.340", "H -1.960 -0.497 1.258", "H -2.735 1.701 0.620", "H 0.701 -2.052 -1.104", "H -0.021 -3.009 0.670", "H -0.961 -2.524 1.804", "H 1.405 -0.147 2.269", "H 1.123 -1.626 1.867", "H 0.944 -3.563 -1.381", "H 0.285 1.438 1.467"], "the products' complex": ["O 0.122 0.570 1.429", "Si 0.362 1.537 0.154", "Si 2.484 2.504 0.242", "O 0.105 0.798 -1.269", "Si -0.476 -0.385 -2.257", "H 2.620 -1.215 -0.922", "F -0.762 2.721 0.202", "F -2.067 -0.502 1.778", "O -1.394 -2.947 1.163", "O 1.265 -2.069 1.525", "O -3.453 0.716 -0.099", "H -0.800 0.131 1.599", "H 2.594 3.380 1.436", "H 3.513 1.438 0.326", "H 2.721 3.315 -0.980", "H -0.759 -1.610 -1.474", "H 0.546 -0.672 -3.288", "H -1.717 0.093 -2.910", "H 1.047 -1.116 1.513", "H -1.541 -3.043 0.210", "H 2.898 -0.968 -1.586", "H -3.035 1.588 -0.169", "H 0.388 -2.491 1.381", "H -1.712 -2.027 1.377", "H -2.948 0.255 0.619"]}, "run_times": ["search by a learned potential (OrbMol-v2) plus a model of solvation (25 atoms): 559 s on 32 vCPUs (AMD EPYC).", "convergence of saddles, with the descents to their ends, by B3LYP-D4 in C-PCM water, in PySCF, 2 runs (25 atoms): 437 to 494 s each on 8 vCPUs (AMD EPYC).", "relaxation of the lowest candidates by B3LYP-D4 in C-PCM water, in PySCF, 3 runs (25 atoms): 357 to 430 s each on 8 vCPUs (AMD EPYC, Intel Xeon).", "vibrations by B3LYP-D4 in C-PCM water, in PySCF, 6 runs (13 to 25 atoms): 105 to 974 s each on 16 vCPUs (AMD EPYC, Intel Xeon).", "search by a learned potential (OrbMol-v2) plus a model of solvation, 3 runs (12 to 13 atoms): 94 to 333 s each on 16 vCPUs (AMD EPYC).", "relaxation of the lowest candidates by B3LYP-D4 in C-PCM water, in PySCF, 5 runs (2 to 13 atoms): 12 to 179 s each on 4 vCPUs (AMD EPYC).", "vibrations by B3LYP-D4 in C-PCM water, in PySCF, 4 runs (2 to 13 atoms): 4 to 256 s each on 4 vCPUs (AMD EPYC).", "search by a learned potential (OrbMol-v2) plus a model of solvation, 2 runs (2 atoms): 11 to 13 s each on 4 vCPUs (AMD EPYC).", "def2-TZVPD single points in PySCF, in four functionals in SMD water, and in ωB97M-V also in C-PCM and a vacuum, 10 runs (2 to 25 atoms): 5 to 823 s each on 4 vCPUs (AMD EPYC, Intel Xeon)."]}